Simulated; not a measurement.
{"formula": "Rh2Ge3", "space_group": "C2/m", "property": "electric field gradients and quadrupole couplings", "method": {"name": "r²SCAN", "program": "dft", "known_error": "In our tests on 74 crystals, 83 quadrupole couplings of various elements lay typically 10% from the measured ones, and within 25% four times in five, though small ones can be far off."}, "notes": ["The gradients are for atoms at rest. Vzz is the tensor's principal value of largest size. A coupling is the size of eQVzz/h, for the isotope's tabulated quadrupole moment Q (Stone, IAEA, INDC(NDS)-0833, 2021). A site's number counts its element's sites in the structure's order."], "caution": "Some of these results are doubtful; see the notes after them.", "values": {"sites": {"Rh1": {"Vzz_1e21_V_per_m2": -4.38, "asymmetry": 0.82}, "Rh2": {"Vzz_1e21_V_per_m2": -3.07, "asymmetry": 1.0}, "Ge1": {"Vzz_1e21_V_per_m2": -17.6, "asymmetry": 0.26, "Vzz_axis": "towards a neighbouring Rh", "isotope": "73Ge", "quadrupole_coupling_size_MHz": 83.3, "highest_NQR_line_MHz": 13.8}, "Ge2": {"Vzz_1e21_V_per_m2": -9.55, "asymmetry": 0.9, "Vzz_axis": "at 48° to its shortest bond (to Rh)", "isotope": "73Ge", "quadrupole_coupling_size_MHz": 45.3, "highest_NQR_line_MHz": 7.02}, "Ge3": {"Vzz_1e21_V_per_m2": 4.41, "asymmetry": 0.42, "Vzz_axis": "at 59° to its shortest bond (to Rh)", "isotope": "73Ge", "quadrupole_coupling_size_MHz": 20.9, "highest_NQR_line_MHz": 3.44}}}, "structure": {"cell": {"a": 12.518, "b": 3.362, "c": 9.132, "beta": 122.65}, "sites": [["Rh", "4i", 0.147, 0, 0.3585], ["Rh", "4i", 0.2528, 0, 0.1343], ["Ge", "4i", 0.0841, 0, 0.8154], ["Ge", "4i", 0.3846, 0, 0.464], ["Ge", "4i", 0.3927, 0, 0.8645]], "relaxed_in": "r²SCAN", "starting_structure": "a calculated one from the Alexandria database"}, "ground_state": {"method": "r²SCAN", "program": "dft", "energy_above_hull_meV_per_atom": 53, "magnetic_order": "none"}, "notes_on_the_results": {"notes": ["By Löwdin's projections, Ge1's p orbital along the axis of Vzz holds 1.01 electrons, and the two across it 0.74 each on average; Ge2's p orbital along the axis of Vzz holds 0.97 electrons, and the two across it 0.81 each on average; Ge3's p orbital along the axis of Vzz holds 0.84 electrons, and the two across it 0.90 each on average. These counts move charge from anions to cations, so they compare only between sites with like neighbours, and to about 0.03 electron. In our tests such counts followed large changes of a gradient, but not always those of about 10%.", "At Rh1 and Rh2, a coarser mesh of k-points may change the gradient by up to a quarter, or by 0.04 × 10²¹ V/m² where it is small.", "Where the asymmetry is near 1, Vzz's sign and axis say little."]}, "run_times": {"this_property": ["r²SCAN single point with electric field gradients, 2 runs (10 atoms): 18 s (1,176 k-points) and 36 s (2,673 k-points) on 16 vCPUs (AMD EPYC).", "r²SCAN single point (10 atoms, 540 k-points): 18 s on 16 vCPUs (AMD EPYC).", "Together these used 19 vCPU-minutes."]}}